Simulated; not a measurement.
{"formula": "MgPdSn2", "space_group": "Cmcm", "property": "orbital make-up of the electronic states", "method": {"name": "r²SCAN, with Löwdin's projections of the states", "program": "our DFT code", "known_error": "In our tests on 61 crystals, our DFT code and VASP agreed within 0.05 eV on a centre and 1 point on a share nine times in ten, but another choice of orbitals often changes a share by 10 to 60% of itself, and typically moves a centre by 0.1 eV, or by 0.3 for an early metal's d and 0.7 for a metal's p."}, "notes": ["Our DFT code projects the states on free atoms' orbitals, made orthogonal by Löwdin's method, and our own script averages over energy, so counts and shares are approximate.", "A shell's centre is the mean energy of the middle 80% of its filled states, over all its element's atoms, and its marks are the means around their 10% and 90% points. Its count includes its share of the bonds, so a formally empty shell has one too.", "Energies are from the Fermi level, and states are counted down to −12 eV, or −17 for Sn 5s and Sn 5p. A shell may have gaps between its marks, so its centre is a mean and needn't be a level. Weight in a distant band can pull a mark far out, and the centre too.", "Densities of states are of both spins, and are converged to about 5%, except beside narrow peaks and in dips. Those at the Fermi level are averaged over about 0.1 eV, so beside a steep edge they take in its tail.", "The rest of the states lies in shells that aren't named, such as most elements' outer s, or in no orbital, as between the atoms. Most metals' empty p shells aren't projected on, so their neighbours' counts and shares take in part of that weight.", "These states are calculated without spin–orbit coupling, which would split Sn 5p.", "The remaining notes are on the crystal's structure and ground state.", "r²SCAN puts grey tin, the reference for Sn, about 0.1 eV per atom too far below white tin, the metal (against the real difference in Mehl et al., arXiv:2010.07168). So a metal's formation energy can be about 0.1 eV too high for each Sn atom, as our fit to measured intermetallics also finds, with a wide scatter. That changes its energy above the hull only where elemental Sn is a competing phase."], "structure": {"cell": {"a": 4.152, "b": 9.991, "c": 8.324}, "sites": [["Mg", "4c", 0, 0.0664, 0.25], ["Pd", "4c", 0, 0.7796, 0.25], ["Sn", "8f", 0, 0.3579, 0.0473]], "relaxed_in": "r²SCAN", "starting_structure": "a guess, made by putting other elements into another crystal's structure, and relaxing or resizing it with learned potentials"}, "values": {"filled_shells": {"Pd 4d": {"electrons_per_atom": 9.4, "centre_eV": -3.86, "lower_mark_eV": -5.2, "upper_mark_eV": -2.5}, "Sn 5s": {"electrons_per_atom": 1.5, "centre_eV": -7.51, "lower_mark_eV": -10.3, "upper_mark_eV": -1.8}, "Sn 5p": {"electrons_per_atom": 2.9, "centre_eV": -3.64, "lower_mark_eV": -7.7, "upper_mark_eV": -0.9}}, "states_at_the_fermi_level_per_eV_per_atom": 0.33, "mean_states_per_eV_per_atom_in_ranges_from_the_fermi_level": {"−1.5 to 0 eV": 0.34, "−0.3 to 0 eV": 0.33, "0 to 0.3 eV": 0.32, "0 to 1.5 eV": 0.38}, "shares_at_the_fermi_level_percent": {"Sn 5p": 45, "Sn 5s": 20, "Pd 4d": 15, "the rest": 20}, "states_at_the_fermi_level_per_eV_per_atom_of_its_element": {"Pd 4d": 0.2, "Sn 5s": 0.13, "Sn 5p": 0.3}}, "ground_state": {"method": "r²SCAN", "program": "our DFT code", "energy_above_hull_meV_per_atom": 92, "magnetic_order": "none"}, "notes_on_the_results": {"notes": ["Within 1.5 eV of the Fermi level the density of states, per eV and atom and averaged over about 0.1 eV, is highest (0.41) at +0.75 eV. Within 1.5 eV of the Fermi level it is lowest (0.28) at −0.40 eV."]}, "run_times": {"this_property": ["Our DFT code, r²SCAN single point with density of states (8 atoms, 405 k-points, 2,312-point k-mesh for the density of states): 15 s on 16 vCPUs (AMD EPYC)."]}}